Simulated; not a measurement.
{"material": "amorphous AlGaO₃ on InGaAs₂", "family": "amorphous insulators on silicon, germanium and other cubic channels", "design": {"channel": "InGaAs2", "host": "Ga", "guest": "Al", "share": 0.5, "nitrogen": 0}, "what": "one cell of amorphous AlGaO₃", "formula": "Al25Ga25O75", "method": "Quenched from the melt with the learned potential PET-MAD, which also gave the vibrations, and relaxed with its cell in r²SCAN (our DFT code). The gap with vibrations is from one snapshot, so its difference from the gap at rest is noisy. A gap is at Γ. It passes over one filled level for every 20 anions, and up to as many empty ones that are spread over fewer than ten atoms. The optical permittivity is from r²SCAN in VASP.", "check_against_measurements": {"summary": "This method failed its check, against internal photoemission from one group on 12 channels and photoemission from seven groups on silicon. Between channels, a change in the insulator's conduction edge over the channel's valence edge was 0.68 eV off (root mean square), where 0.5 was allowed and predicting no change gives 0.70. A change of insulator was 0.69 eV off for electrons, against 0.64, and 0.87 for holes, against 0.92. Without silica, both were about twice as far off as predicting no change. Against internal photoemission, the conduction edges of insulators other than silica lay 0.5 eV too low on silicon, on average, and 0.5 eV too high on germanium. Barriers for holes were 0.7 eV too high on average, and Al₂O₃'s and HfO₂'s on silicon 0.9 to 2.3 eV too high. Nine of the alloy channels weren't compared, SiGe among them. The channel's gap, which the barrier for electrons subtracts, is unchecked, as are the density, the permittivity and the bonds.", "properties": {}}, "caveats": ["By our own rule, a cell is partly crystallised if its cations' strongest Bragg peak is over half a perfect crystal's. Glassy ones have 0.15 to 0.4 of it, and some lie between.", "The hybrid's gaps of these glasses can miss those of real films by about 2 eV either way. Silica's is 9.9 eV against a measured 8.9 (Afanas'ev and Stesmans, 2000)."], "quench_ps": 14.4, "partly_crystallised": false, "density_g_cm3": 3.824, "optical_permittivity_zz": 2.916, "gap_ev": {"r2scan": 3.072, "hse06": 4.226, "dielectric_dependent_pbe0": 5.918, "dielectric_dependent_pbe0_with_vibrations": 5.699}, "cations": {"Al": {"anions_around": 4.24, "median_bond_angstrom": 1.793}, "Ga": {"anions_around": 4.36, "median_bond_angstrom": 1.887}}, "largest_force_left_ev_angstrom": 0.016, "structure_from_learned_potential": {"lattice_angstrom": [[11.623, 0.0, 0.0], [0.0, 11.623, 0.0], [0.0, 0.0, 11.623]], "sites_fractional": [["Al", 0.4191, 0.3883, 0.287], ["O", 0.703, 0.206, 0.7024], ["O", 0.9723, 0.8783, 0.7111], ["O", 0.2323, 0.2376, 0.6532], ["Ga", 0.385, 0.218, 0.6225], ["Al", 0.4034, 0.8645, 0.9345], ["O", 0.1215, 0.0334, 0.5245], ["Ga", 0.5694, 0.503, 0.9272], ["Ga", 0.284, 0.117, 0.0911], ["Ga", 0.9411, 0.3759, 0.5395], ["Ga", 0.158, 0.0948, 0.6728], ["O", 0.2701, 0.6147, 0.241], ["O", 0.5562, 0.9036, 0.9222], ["O", 0.5656, 0.3708, 0.2075], ["O", 0.4534, 0.3578, 0.6705], ["Al", 0.6473, 0.8418, 0.81], ["Ga", 0.5195, 0.0648, 0.9994], ["O", 0.8332, 0.5128, 0.8873], ["Al", 0.9374, 0.6833, 0.1194], ["Ga", 0.9445, 0.79, 0.8464], ["O", 0.2015, 0.249, 0.0442], ["Ga", 0.9002, 0.0181, 0.7066], ["O", 0.2115, 0.5469, 0.471], ["O", 0.9992, 0.2456, 0.184], ["O", 0.0833, 0.23, 0.4241], ["O", 0.6712, 0.9511, 0.7105], ["O", 0.0065, 0.1574, 0.9406], ["Ga", 0.0815, 0.1576, 0.2812], ["O", 0.046, 0.4659, 0.7924], ["O", 0.8941, 0.4527, 0.4078], ["Ga", 0.6504, 0.7191, 0.5682], ["O", 0.5624, 0.5988, 0.1651], ["O", 0.2388, 0.1254, 0.2559], ["Ga", 0.3243, 0.6241, 0.3925], ["O", 0.8244, 0.0486, 0.8366], ["O", 0.182, 0.795, 0.1375], ["O", 0.6556, 0.5586, 0.5676], ["O", 0.2681, 0.4945, 0.6959], ["O", 0.367, 0.7747, 0.3221], ["Al", 0.1677, 0.3957, 0.437], ["Ga", 0.0328, 0.9279, 0.4457], ["O", 0.9455, 0.8321, 0.1619], ["O", 0.9838, 0.3923, 0.0079], ["Ga", 0.5639, 0.617, 0.3225], ["Al", 0.6205, 0.9714, 0.2414], ["Al", 0.8824, 0.9653, 0.2121], ["Ga", 0.7591, 0.9513, 0.4701], ["Al", 0.6172, 0.0829, 0.7432], ["Al", 0.4657, 0.8421, 0.4096], ["Ga", 0.0565, 0.5224, 0.9449], ["O", 0.7617, 0.9663, 0.308], ["O", 0.3634, 0.6872, 0.5667], ["O", 0.3027, 0.3375, 0.4009], ["O", 0.0912, 0.3923, 0.5766], ["O", 0.0026, 0.1456, 0.6753], ["O", 0.0134, 0.5689, 0.1801], ["Al", 0.2362, 0.613, 0.6085], ["O", 0.7927, 0.6447, 0.1012], ["O", 0.6576, 0.0767, 0.5015], ["Al", 0.9968, 0.1416, 0.5191], ["Al", 0.4235, 0.7922, 0.6645], ["O", 0.6068, 0.8433, 0.1726], ["O", 0.7961, 0.2604, 0.9528], ["O", 0.4229, 0.457, 0.916], ["O", 0.673, 0.4392, 0.0224], ["Al", 0.8283, 0.4018, 0.0103], ["Al", 0.0517, 0.2601, 0.0432], ["O", 0.4506, 0.2285, 0.2978], ["Al", 0.6747, 0.4777, 0.1749], ["Al", 0.1596, 0.382, 0.7206], ["O", 0.7673, 0.8101, 0.5303], ["O", 0.3739, 0.9976, 0.0099], ["O", 0.252, 0.3433, 0.8457], ["O", 0.9876, 0.6719, 0.9656], ["Ga", 0.5612, 0.7323, 0.0793], ["O", 0.5882, 0.1469, 0.8805], ["Ga", 0.0788, 0.8857, 0.083], ["O", 0.1919, 0.5058, 0.0216], ["Al", 0.5275, 0.2275, 0.1716], ["Al", 0.3649, 0.42, 0.7819], ["O", 0.8514, 0.0457, 0.0936], ["Ga", 0.7261, 0.2122, 0.5459], ["Ga", 0.1786, 0.5049, 0.1836], ["O", 0.5225, 0.9738, 0.3616], ["O", 0.4914, 0.1053, 0.6609], ["Al", 0.9074, 0.5217, 0.7514], ["O", 0.024, 0.9027, 0.9331], ["Al", 0.0989, 0.0376, 0.917], ["Al", 0.3104, 0.7451, 0.1769], ["O", 0.7816, 0.7859, 0.87], ["Al", 0.5022, 0.0393, 0.5142], ["O", 0.596, 0.0905, 0.1457], ["Al", 0.0075, 0.7529, 0.6242], ["O", 0.8958, 0.0139, 0.529], ["O", 0.447, 0.5199, 0.3695], ["O", 0.1477, 0.0296, 0.0629], ["O", 0.8449, 0.4403, 0.6426], ["Ga", 0.6837, 0.2752, 0.8461], ["O", 0.1383, 0.7021, 0.6662], ["O", 0.5709, 0.7482, 0.7032], ["Ga", 0.297, 0.3755, 0.0091], ["O", 0.3769, 0.1274, 0.4882], ["O", 0.4036, 0.762, 0.0544], ["O", 0.6977, 0.5358, 0.3215], ["O", 0.6047, 0.6583, 0.9368], ["Ga", 0.9511, 0.4328, 0.2522], ["O", 0.874, 0.2351, 0.5025], ["O", 0.0114, 0.7836, 0.4769], ["O", 0.4499, 0.8975, 0.5513], ["Al", 0.3234, 0.1913, 0.3636], ["O", 0.6311, 0.4191, 0.7974], ["O", 0.1059, 0.4176, 0.2984], ["Al", 0.8608, 0.1161, 0.9638], ["O", 0.5691, 0.7337, 0.4261], ["O", 0.1956, 0.0374, 0.807], ["O", 0.9185, 0.6681, 0.7204], ["O", 0.3251, 0.4067, 0.1669], ["Ga", 0.744, 0.4766, 0.4569], ["O", 0.0018, 0.0123, 0.3082], ["Ga", 0.7687, 0.6478, 0.9479], ["Ga", 0.5996, 0.4247, 0.6405], ["O", 0.3675, 0.8231, 0.7976], ["O", 0.6544, 0.3481, 0.5095], ["O", 0.8187, 0.4108, 0.167], ["O", 0.4273, 0.2042, 0.0581]]}, "structure_after_r2scan": {"lattice_angstrom": [[11.958, 0.219, 0.12], [0.219, 11.665, -0.197], [0.12, -0.197, 11.272]], "sites_fractional": [["Al", 0.4135, 0.3902, 0.2901], ["O", 0.7056, 0.2005, 0.7047], ["O", 0.9626, 0.8722, 0.7072], ["O", 0.2217, 0.2386, 0.6531], ["Ga", 0.3755, 0.2205, 0.6349], ["Al", 0.4115, 0.8594, 0.9442], ["O", 0.111, 0.027, 0.519], ["Ga", 0.569, 0.5026, 0.931], ["Ga", 0.2788, 0.1138, 0.091], ["Ga", 0.9623, 0.352, 0.511], ["Ga", 0.1442, 0.0999, 0.6678], ["O", 0.2675, 0.624, 0.2449], ["O", 0.5548, 0.9111, 0.9171], ["O", 0.5607, 0.3641, 0.2069], ["O", 0.4459, 0.3629, 0.668], ["Al", 0.6541, 0.8504, 0.8069], ["Ga", 0.5155, 0.0628, 0.9962], ["O", 0.8348, 0.5091, 0.8773], ["Al", 0.9332, 0.6867, 0.1176], ["Ga", 0.9439, 0.7877, 0.8447], ["O", 0.1994, 0.2451, 0.0391], ["Ga", 0.8927, 0.0138, 0.7079], ["O", 0.214, 0.5744, 0.4772], ["O", 0.0044, 0.2582, 0.1879], ["O", 0.0604, 0.2259, 0.435], ["O", 0.6779, 0.9562, 0.705], ["O", 0.0057, 0.1523, 0.9428], ["Ga", 0.0768, 0.1592, 0.2842], ["O", 0.0481, 0.4607, 0.7907], ["O", 0.8996, 0.4401, 0.3956], ["Ga", 0.6528, 0.715, 0.568], ["O", 0.5743, 0.59, 0.1747], ["O", 0.2324, 0.1337, 0.2621], ["Ga", 0.3291, 0.64, 0.3984], ["O", 0.8247, 0.0372, 0.8477], ["O", 0.2009, 0.794, 0.1095], ["O", 0.6562, 0.556, 0.578], ["O", 0.265, 0.505, 0.701], ["O", 0.3693, 0.7821, 0.323], ["Al", 0.1764, 0.4335, 0.4393], ["Ga", 0.031, 0.9181, 0.4418], ["O", 0.9546, 0.834, 0.1659], ["O", 0.9838, 0.3904, 0.0031], ["Ga", 0.5679, 0.5979, 0.3385], ["Al", 0.6249, 0.9735, 0.2397], ["Al", 0.8832, 0.9685, 0.2159], ["Ga", 0.7515, 0.945, 0.476], ["Al", 0.6155, 0.0875, 0.7406], ["Al", 0.4717, 0.8448, 0.4063], ["Ga", 0.0548, 0.5207, 0.9478], ["O", 0.7608, 0.9653, 0.3089], ["O", 0.3658, 0.6948, 0.5741], ["O", 0.2976, 0.3486, 0.4084], ["O", 0.0967, 0.4072, 0.5695], ["O", 0.9891, 0.1405, 0.6745], ["O", 0.0106, 0.5699, 0.1725], ["Al", 0.2407, 0.631, 0.6234], ["O", 0.7933, 0.6607, 0.0958], ["O", 0.6503, 0.0749, 0.5037], ["Al", 0.9776, 0.1258, 0.5147], ["Al", 0.429, 0.8004, 0.6684], ["O", 0.6144, 0.8455, 0.1683], ["O", 0.8023, 0.2601, 0.9468], ["O", 0.4241, 0.4697, 0.9211], ["O", 0.6738, 0.4312, 0.0186], ["Al", 0.8308, 0.4029, 0.0007], ["Al", 0.0534, 0.2606, 0.0392], ["O", 0.4406, 0.2321, 0.2988], ["Al", 0.6744, 0.4587, 0.1808], ["Al", 0.1652, 0.387, 0.7143], ["O", 0.7646, 0.7991, 0.5186], ["O", 0.3755, 0.9943, 0.0208], ["O", 0.2642, 0.3458, 0.8424], ["O", 0.9868, 0.6718, 0.9613], ["Ga", 0.5743, 0.7219, 0.0913], ["O", 0.5898, 0.1509, 0.8857], ["Ga", 0.0847, 0.8799, 0.0825], ["O", 0.1881, 0.4994, 0.0206], ["Al", 0.5193, 0.2248, 0.1699], ["Al", 0.3642, 0.4349, 0.7864], ["O", 0.8541, 0.0554, 0.1031], ["Ga", 0.7225, 0.2083, 0.5433], ["Ga", 0.1792, 0.5148, 0.1855], ["O", 0.5233, 0.9749, 0.36], ["O", 0.488, 0.1123, 0.6672], ["Al", 0.9147, 0.5134, 0.7377], ["O", 0.0256, 0.8987, 0.9323], ["Al", 0.097, 0.0301, 0.9162], ["Al", 0.3166, 0.745, 0.1749], ["O", 0.7818, 0.7839, 0.8618], ["Al", 0.4984, 0.0439, 0.5144], ["O", 0.5919, 0.0899, 0.1445], ["Al", 0.01, 0.7474, 0.6198], ["O", 0.8871, 0.0015, 0.5302], ["O", 0.4409, 0.5214, 0.3748], ["O", 0.1458, 0.0265, 0.0662], ["O", 0.8595, 0.433, 0.6192], ["Ga", 0.6819, 0.2758, 0.8528], ["O", 0.1381, 0.7191, 0.6788], ["O", 0.5737, 0.7595, 0.7048], ["Ga", 0.2964, 0.3674, 0.0102], ["O", 0.3732, 0.1322, 0.4916], ["O", 0.4212, 0.7572, 0.0615], ["O", 0.6951, 0.5108, 0.3362], ["O", 0.6106, 0.6537, 0.9382], ["Ga", 0.9567, 0.4291, 0.2403], ["O", 0.8628, 0.2234, 0.4908], ["O", 0.0178, 0.7738, 0.4674], ["O", 0.4514, 0.9034, 0.5538], ["Al", 0.3171, 0.2007, 0.3696], ["O", 0.6274, 0.4152, 0.7949], ["O", 0.1099, 0.4305, 0.302], ["Al", 0.8632, 0.1178, 0.9683], ["O", 0.5652, 0.7288, 0.4292], ["O", 0.1884, 0.0372, 0.7994], ["O", 0.9253, 0.6583, 0.7086], ["O", 0.3231, 0.4099, 0.1685], ["Ga", 0.7609, 0.4647, 0.4749], ["O", 0.9978, 0.0163, 0.3118], ["Ga", 0.7689, 0.6474, 0.939], ["Ga", 0.5883, 0.424, 0.6378], ["O", 0.3681, 0.8198, 0.8061], ["O", 0.6548, 0.3454, 0.5099], ["O", 0.8212, 0.4157, 0.1596], ["O", 0.4197, 0.2038, 0.056]]}, "run_times": ["r²SCAN and HSE06 on the channel's crystal in our DFT code (8 atoms): 279 s on 16 vCPUs (AMD EPYC).", "melt, quench and vibrations of the glass with PET-MAD, 6 runs (125 atoms): 2,563 to 3,198 s each on 4 vCPUs (AMD EPYC).", "r²SCAN relaxation of the glass in our DFT code, 6 runs (125 atoms): 83 to 258 s each on 16 vCPUs (AMD EPYC).", "levels of the glass in our DFT code, once with HSE06 and twice with dielectric-dependent PBE0, 6 runs (125 atoms): 264 to 330 s each on 16 vCPUs (AMD EPYC).", "melt and quench of the insulator on the channel with PET-MAD, 10 runs (270 atoms): 1,640 to 2,288 s each on 16 vCPUs (AMD EPYC).", "r²SCAN relaxation of the stack in our DFT code, 10 runs (270 atoms): 268 to 981 s each on 16 vCPUs (AMD EPYC, Intel Xeon)."]}